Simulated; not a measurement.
{"title": "A matched pair for the selective deposition of Ru: Ru(tmm)(CO)₃, with Hhfac as the inhibitor, on TiN(100) and on Si₃N₄", "precursor": "Ru(tmm)(CO)₃ [tricarbonyl(trimethylenemethane)ruthenium]", "inhibitor": "Hhfac [hexafluoroacetylacetone (enol)]", "co-reactant": "H₂ [hydrogen]", "series": ["Selective deposition: Ru(tmm)(CO)₃ [tricarbonyl(trimethylenemethane)ruthenium], after each inhibitor, on two surfaces. The first is bare TiN(100), and the second is amorphous Si₃N₄ with 4.3 NH₂ and 4.3 NH per nm²"], "method": "Plane-wave PAW DFT, on periodic slabs. Learned potentials quenched any glass and proposed the poses and paths, and r²SCAN+rVV10 refined the lowest, so it gives the structures, bond lengths and charges. The other functionals' energies are single points on those structures, with hybrids only where the slab has a gap. A lower pose or path may exist, and only a few sorts of first reaction were searched. On a layer those were up to three sorts at what is left of the surface, and one attack on the inhibitor.", "known_errors": "Such calculations failed our test of whether they predict a measured selectivity. A kinetic rule, which we fixed beforehand, turned their energies into a call of growth on one surface, on the other, or with no selectivity. It was right for 22 of 50 published cases (44%), where always saying “no selectivity” is right for 25. Of the 25 selective cases it got 6 and had 3 backwards, and it called 9 of the other 25 selective. Where all the functionals agreed it was right for 19 of 38. On 24 further cases it got 11, as does that same guess. This tests the slabs, the energies and that rule together, and says nothing of any one energy's accuracy. The simpler comparisons of rates that are given here weren't tested themselves, and neither they nor the methods' agreement should be read as a forecast of whether or where a film grows. Each surface is one small, ideal patch, which is taken to stay as it is. A rate is that of the most reactive site that was found, however scarce, so a face with few such sites can seem as reactive as one with many. Steps, grain boundaries, dirt, later reactions, the precursor's decomposition in the gas and the growth of nuclei are left out, so a ratio of first steps' rates isn't a film's selectivity. This method's transition states missed our check against measurements: r²SCAN+rVV10 put 18 of 19, mostly of small molecules on silicon and metals, lower against the gas than experiments do, and was off by 0.38 eV on average (76% of their mean size, or 3.7 decades in a rate at 250 °C), and rev-vdW-DF2 by 0.30 eV (59%). A second check judged r²SCAN+rVV10's mean errors by pass marks that we fixed beforehand. Its measurements are mostly of small molecules, and its desorptions mostly of weakly bound ones, near 200 K. The 55 free-energy barriers to desorption from metals were 22% off, mostly too high, which passes, but is no better than guessing one value for all (rev-vdW-DF2 was 30% off, mostly too low, and misses). Without Au and Ag r²SCAN+rVV10's error is 32%, which would miss. The 31 on bare oxides and graphite were 18% off, which passes (rev-vdW-DF2 was 29% off, and misses). The 20 prefactors of desorption were 1.5 decades off, mostly too high, which only just passes, but is no better than guessing one value for all. The 16 free-energy barriers to a first reaction on metals were 26% off, mostly too low, which misses (rev-vdW-DF2 was 26% off, mostly too low, and misses). The 14 free-energy barriers to a layer's decomposition on metals were 51% off, mostly too high, which misses, and is no better than guessing one value for all (rev-vdW-DF2 was 50% off, and misses). The worst was four times too high, in a perfect layer that left its fragments no free site, and 3 more layers gave no value. The 10 chances that a precursor reacts at a collision were 4.2 decades off, too high in 8, which misses, and is no better than guessing one value for all (rev-vdW-DF2 was 4.0 decades off, too high in 8, and misses). About half of those references are our estimates from the dose that saturates a face, whereas the calculation is for its best site. The 12 chances that H₂ or CH₄ reacts at a collision with a metal were 1.6 decades off, too high in 12, which passes (rev-vdW-DF2 was 1.0 decades off, too high in 10, and passes). The 43 full layers' densities were 27% off, which misses. On metals the outcome was right for 42 of 43 molecules that react on heating, and 18 of 27 that leave whole, which misses. Another 5 of its slowest cases hadn't ended. No rate was checked for a precursor of Mo, Ru or Hf, on a native oxide, or for any precursor on a layer. The Si₃N₄ slab isn't in its lowest form. The values here count from the slab as it was prepared, unless they say otherwise.", "definitions": "Energies are electronic ones, in eV, with no zero-point term. A binding energy, a top and a reaction energy count from the surface and the molecule apart, and are negative where they lie lower. A reaction's top is its highest saddle, or what stands in for one, and its products may lie higher still. Its barrier is that top above the whole molecule's bound state, as it's given. No barrier was searched between that state and the gas or a path's start, so the desorption barrier is taken as the binding's size. A reaction's values are those of the site where its path was followed, and its product may lie lower at another. A table of the fastest reaction's rates takes each method's own fastest at each temperature. But on a layer each reaction's way in from the gas was followed too, and gives the top where it's the harder step. A layer's loss counts from the intact layer, with any co-reactant apart. It's that of one of the better-held molecules, so a weaker one may go sooner, and the last ones later. A method that has no value for it is given r²SCAN+rVV10's in the fates. Those and the uptakes are a freshly dosed layer's, before any co-reactant. A star marks what is bound to the surface, and ·H a molecule or ligand that has taken up a hydrogen.", "rates": {"about": "Rates are by transition-state theory, from each named method's energies on r²SCAN+rVV10's structures, with a value for each temperature. The spread is the range of the methods' logarithms. rev-vdW-DF2 and optB88-vdW are close kin, so their agreement shows little. Gases are ideal, with their translation, rigid rotation, symmetry number and spin. Calculated vibrations are r²SCAN+rVV10's harmonic ones, of the whole molecule and of the surface's light atoms that it engages. A small imaginary one counts as real, and any under 50 cm⁻¹ is raised to that. Estimated vibrations come from a rule of ours, which turns a gas's rigid motions into soft vibrations and is fitted to calculated ones, so their prefactors are only typical ones. On 919 calculated states, most of them outside that fit, it misses the free energy's thermal part by 12% on average (about 13-fold in a rate at 280 °C), and by far more with bulky ligands, so it's shifted to match a like calculated state where there is one. For a bulky precursor that is bonded or reacting on an insulator's layer, that shift instead comes from fits of ours to how tightly its structure is held, made on about 4,000 calculated states. With each face left out in turn, they miss those states' thermal part by 5% on average (about threefold in a rate at 250 °C). They're less sure in the most crowded states, and at a top that is no saddle. On a conductor's layer the same fits are used, and are less sure, since they were made on insulators. They're corrected there by half of their mean miss on the clean face, for that precursor or else for others. Every site is taken to cover 0.2 nm², to match the calculated one, to ignore its neighbours and to trap each molecule that strikes it while it's empty. Desorption follows from that by detailed balance. “At once” marks a constant over kT/h, about 10¹³ s⁻¹, where this theory fails and no spread is given. A reaction's rate is how fast an unreacted site is converted for good, if that were its only reaction. A product can fall back until its by-product leaves, or until a further step uses it up, which is assumed to take a second. Only the time that a site spends unreacted is counted, so a rate can exceed that step's. A reaction with no barrier, whose product lies below the bound molecule, is taken straight from the gas, with no wait as that molecule, so its rate is an upper limit. A layer's group that leaves as a molecule counts as lost only once it's in the gas. An H atom that splits off an arriving molecule on a metal is assumed not to return. The rate includes the wait for a molecule, so it can't exceed the collisions, and methods that all reach that limit may still differ on the barrier. Tunnelling, other conformers and a weakly bound molecule's free gliding are left out, so the spread isn't the whole error. These are single steps on an ideal face, and not rates of growth.", "celsius": [150, 250, 350], "pressures_Pa": {"precursor": 10, "inhibitor": 100, "co-reactant": 100}}, "surfaces": {"TiN(100)": {"is": "bare TiN(100)", "work_function_eV": {"r²SCAN+rVV10": 2.79}}, "Si₃N₄": {"is": "amorphous Si₃N₄ with 4.3 NH₂ and 4.3 NH per nm²", "note": "This is one patch of 1.2 nm² of one glass, whose sites differ from each other and from other patches'. Its top has tetrahedra that share an edge, which may be unusually reactive.", "slab's_band_edges_from_the_vacuum_eV": {"r²SCAN+rVV10": {"highest_filled": -4.53, "lowest_empty": -0.76}, "HSE06-D3(BJ)": {"highest_filled": -5.15, "lowest_empty": -0.75}}}}, "precursor_on_the_clean_surfaces": {"TiN(100)": {"whole_molecule": {"held_by": "2 bonds between its C and the face's Ti and 3 bonds between its O and the face's Ti", "shortest_distances_Å": {"its C to the face's Ti": 2.13, "its O to the face's Ti": 2.13}, "its_most_stretched_bond": "C–O, by 8%", "bader_charge_of_the_bound_molecule_e": -1.15, "binding_energy_eV": {"r²SCAN+rVV10": -1.53, "rev-vdW-DF2": -1.04, "optB88-vdW": -1.26, "spread": "0.49 eV (32%)"}, "vibrations": "calculated", "desorption": {"log10_prefactor_per_second_at_250_C": 19.3, "log10_rate_constant_per_second": {"r²SCAN+rVV10": [1.7, 7.4], "rev-vdW-DF2": [7.6, 9.9, 11.4], "optB88-vdW": [5.0, 7.8, 9.6]}}}, "fastest_reaction_by_r²SCAN+rVV10_at_250_C": {"equation": "Ru(tmm)(CO)₃ → Ru(tmm)(CO)₂* + CO*", "doubts": ["Some of these results are doubtful; see the notes after them."], "sort": "scission of its Ru–CO bond", "lengths_at_its_top_Å": {"Ru–C, parting": 2.74}, "bader_charge_of_the_gas's_atoms_at_its_end_e": -1.15, "reaction_energy_eV": {"r²SCAN+rVV10": -1.75, "rev-vdW-DF2": -1.32, "optB88-vdW": -1.57, "spread": "0.43 eV (25%)"}, "vibrations": "calculated", "log10_prefactor_per_second_at_250_C": 13.1, "notes_on_the_results": {"doubts": ["By r²SCAN+rVV10 at 250 °C its product mostly falls back, so its rate rests on the assumed further step, and would be higher if that is quicker, as when its parts move apart on the metal or one of them desorbs.", "Its reaction energy is that of a lower form of the product, to which no way was calculated."]}}, "other_reactions": [{"equation": "Ru(tmm)(CO)₃ → RuC₇H₆O₃*, with new covalent bonds", "r²SCAN+rVV10": {"reaction_energy_eV": -1.32}, "notes_on_the_results": {"doubts": ["At 250 °C its product mostly falls back."]}}, {"equation": "Ru(tmm)(CO)₃ → C₇H₅O₃Ru* + H*, by C–H scission, with the H going to the face's N", "r²SCAN+rVV10": {"reaction_energy_eV": 0.11}, "notes_on_the_results": {"doubts": ["At 250 °C its product mostly falls back."]}}]}, "Si₃N₄": {"whole_molecule": {"held_by": "no bond or hydrogen bond, going by distances", "shortest_distances_Å": {"its H to the face's N": 2.42}, "bader_charge_of_the_bound_molecule_e": -0.03, "binding_energy_eV": {"r²SCAN+rVV10": -0.68, "rev-vdW-DF2": -0.58, "optB88-vdW": -0.78, "HSE06-D3(BJ)": -0.76, "ωB97M-V": -0.72, "spread": "0.20 eV (29%)"}, "vibrations": "calculated", "desorption": {"log10_prefactor_per_second_at_250_C": 17.0, "log10_rate_constant_per_second": {"r²SCAN+rVV10": [10.3, 11.6, 12.4], "rev-vdW-DF2": [11.5, 12.6, "at once"], "optB88-vdW": [9.1, 10.6, 11.7], "HSE06-D3(BJ)": [9.3, 10.8, 11.8], "ωB97M-V": [9.8, 11.2, 12.1], "spread": [2.4, 2.0, null]}}}, "fastest_reaction_by_r²SCAN+rVV10_at_250_C": {"equation": "Ru(tmm)(CO)₃ → Ru(tmm)(CO)₂* + CO", "sort": "loss of its CO to the gas", "lengths_at_its_top_Å": {"Ru–C, parting": 2.59, "Ru–N, forming": 2.79}, "reaction_energy_with_the_by_product_in_the_gas_eV": {"r²SCAN+rVV10": 0.4, "rev-vdW-DF2": 0.5, "optB88-vdW": 0.27, "HSE06-D3(BJ)": 0.17, "ωB97M-V": 0.06, "spread": "0.44 eV (110%)"}, "desorption_barrier_of_the_by_product_eV": {"r²SCAN+rVV10": 0.23, "rev-vdW-DF2": 0.2, "optB88-vdW": 0.27, "HSE06-D3(BJ)": 0.23, "ωB97M-V": 0.22, "spread": "0.07 eV (30%)"}, "vibrations": "calculated", "log10_prefactor_per_second_at_250_C": 13.0}, "other_reactions": [{"equation": "N–H* + Ru(tmm)(CO)₃ → N–Ru(CO)₃(tmm·H)*", "doubts": ["Some of these results are doubtful; see the notes after them."], "r²SCAN+rVV10": {"reaction_energy_eV": -0.41}, "notes_on_the_results": {"doubts": ["At 250 °C its product mostly falls back.", "Its saddle is very loose, or another motion's.", "Its reaction energy is that of a lower form of the product, to which no way was calculated."]}}, {"equation": "Ru(tmm)(CO)₃ → RuC₇H₆O₃(NH₂)*, with what it took from the face in brackets", "r²SCAN+rVV10": {"reaction_energy_eV": -0.61}}]}}, "inhibitor_on_the_clean_surfaces": {"TiN(100)": {"whole_molecule": {"held_by": "2 bonds between its O and the face's Ti and 1 bond between its C and the face's Ti", "shortest_distances_Å": {"its O to the face's Ti": 2.01, "its C to the face's Ti": 2.32}, "its_most_stretched_bond": "C–O, by 12%", "bader_charge_of_the_bound_molecule_e": -1.39, "binding_energy_eV": {"r²SCAN+rVV10": -3.35, "rev-vdW-DF2": -2.72, "optB88-vdW": -3.03, "spread": "0.63 eV (19%)"}, "vibrations": "calculated", "desorption": {"log10_prefactor_per_second_at_250_C": 19.3, "log10_rate_constant_per_second": {"r²SCAN+rVV10": [-19.8, -12.3, -7.3], "rev-vdW-DF2": [-12.3, -6.2, -2.2], "optB88-vdW": [-16.1, -9.3, -4.7], "spread": [7.5, 6.1]}}}, "fastest_reaction_by_r²SCAN+rVV10_at_250_C": {"equation": "Hhfac → hfac* + H*, by O–H scission, with the H going to the face's N", "doubts": ["Some of these results are doubtful; see the notes after them."], "sort": "scission of its O–H bond at the face's N", "lengths_at_its_top_Å": {"O–H, parting": 1.22, "H–N, forming": 1.27}, "bader_charge_of_the_gas's_atoms_at_its_end_e": -1.34, "vibrations": "calculated", "log10_prefactor_per_second_at_250_C": 11.9, "notes_on_the_results": {"doubts": ["By r²SCAN+rVV10 at 250 °C its H could return within a second, so its rate holds only if that H is carried off."]}}}, "Si₃N₄": {"whole_molecule": {"held_by": "1 hydrogen bond between its O and the face's H", "shortest_distances_Å": {"its O to the face's H": 2.14}, "bader_charge_of_the_bound_molecule_e": -0.13, "binding_energy_eV": {"r²SCAN+rVV10": -0.87, "rev-vdW-DF2": -0.73, "optB88-vdW": -0.96, "HSE06-D3(BJ)": -0.75, "ωB97M-V": -0.87, "spread": "0.23 eV (26%)"}, "vibrations": "calculated", "desorption": {"log10_prefactor_per_second_at_250_C": 18.1, "log10_rate_constant_per_second": {"r²SCAN+rVV10": [9.0, 10.8, 11.9], "rev-vdW-DF2": [10.7, 12.1, 13.1], "optB88-vdW": [7.9, 9.8, 11.2], "HSE06-D3(BJ)": [10.4, 11.9, 12.8], "ωB97M-V": [9.0, 10.7, 11.9], "spread": [2.8, 2.3, 1.9]}}}, "fastest_reaction_by_r²SCAN+rVV10_at_250_C": {"equation": "Hhfac → C₅HO₂F₆* + H*", "doubts": ["Some of these results are doubtful; see the notes after them."], "sort": "a reaction in which its O–H bond parts", "bader_charge_of_the_gas's_atoms_at_its_end_e": -0.44, "vibrations": "calculated", "notes_on_the_results": {"doubts": ["No barrier was found on the path to its product. By r²SCAN+rVV10 at 250 °C its product mostly falls back, so its rate rests on the assumed further step, and would be higher if that is quicker."]}}, "other_reactions": [{"equation": "Hhfac → hfac* + H*, by O–H scission, opening one of the face's Si–N bonds", "notes_on_the_results": {"doubts": ["At 250 °C its product mostly falls back."]}}, {"equation": "NH₂* + Hhfac → hfac* + NH₃", "doubts": ["Some of these results are doubtful; see the notes after them."], "r²SCAN+rVV10": {"reaction_energy_with_the_by_product_in_the_gas_eV": -0.66}, "notes_on_the_results": {"doubts": ["Another proposed path, which might be lower, came to nothing in DFT.", "A path with a saddle 0.13 eV lower was passed over, for its poorer product or its other stages."]}}]}}, "inhibitor_layers": {"TiN(100)": {"form": "a layer of C₅HO₂F₆ from Hhfac, held by O–Ti bonds (Hhfac → C₅HO₂F₆* + ½ H₂)", "doubts": ["Some of these results are doubtful; see the notes after them."], "molecules_in_the_cell": 5, "molecules_per_nm2": 2.8, "height_Å": 5.3, "bonds_to_the_face": {"O–Ti": {"for_each_molecule": 2.0, "mean_Å": 1.95}, "F–Ti": {"for_each_molecule": 0.2, "mean_Å": 2.37}}, "share_of_the_face_hidden_from_above": 0.97, "widest_opening_from_above_Å": 1.1, "widest_opening_with_one_missing_Å": 2.9, "energy_of_adding_the_first_eV": {"r²SCAN+rVV10": -3.36, "rev-vdW-DF2": -2.62, "optB88-vdW": -3.01, "spread": "0.74 eV (22%)"}, "loss_by_H₂": {"equation": "C₅HF₆O₂* + H₂ → Hhfac + H*", "doubts": ["Some of these results are doubtful; see the notes after them."], "reaction_energy_with_the_by_product_in_the_gas_eV": {"r²SCAN+rVV10": 2.77, "rev-vdW-DF2": 2.21, "optB88-vdW": 2.76, "spread": "0.56 eV (20%)"}, "vibrations": "calculated", "log10_rate_per_molecule_per_second": {"r²SCAN+rVV10": [-23.2, -16.7, -12.4], "rev-vdW-DF2": [-16.5, -11.6, -8.9], "optB88-vdW": [-23.0, -16.6, -12.3], "spread": [6.7, 3.5]}, "notes_on_the_results": {"doubts": ["Its saddle is DFT's version of a proposed path's top, and wasn't joined to the reactants and the product, so a higher one may lie on the way.", "The layer is crowded, in that its weakest molecule gains 1.2 eV less than a lone one in r²SCAN+rVV10. Any one molecule's loss can relieve that, so a fast loss may only thin the layer."]}}, "notes_on_the_results": {"doubts": ["The program warned of the cell with 6 molecules (density in vacuum)."]}}, "Si₃N₄": {"form": "a layer of C₅HO₂F₆ from Hhfac, held by O–Si bonds, in place of some of the face's NH₂ (Hhfac + NH₂* → C₅HO₂F₆* + NH₃)", "molecules_in_the_cell": 2, "molecules_per_nm2": 1.7, "height_Å": 3.5, "bonds_to_the_face": {"O–Si": {"for_each_molecule": 1.0, "mean_Å": 1.7}}, "hydrogen_bonds": {"the face's N–H to its O": {"for_each_molecule": 1.5, "mean_Å": 2.23}}, "share_of_the_face_hidden_from_above": 0.69, "widest_opening_from_above_Å": 2.4, "widest_opening_with_one_missing_Å": 6.9, "face's_protons_left_in_the_cell": {"N–H": 11}, "energy_of_adding_the_first_eV": {"r²SCAN+rVV10": -0.68, "rev-vdW-DF2": -0.58, "optB88-vdW": -0.8, "HSE06-D3(BJ)": -0.65, "ωB97M-V": -0.82, "spread": "0.24 eV (35%)"}, "loss_by_heat": {"equation": "C₅HF₆O₂* + H* → Hhfac", "reaction_energy_with_the_by_product_in_the_gas_eV": {"r²SCAN+rVV10": 4.19, "rev-vdW-DF2": 3.77, "optB88-vdW": 4.16, "HSE06-D3(BJ)": 4.08, "ωB97M-V": 4.38, "spread": "0.61 eV (15%)"}, "vibrations": "calculated", "log10_rate_per_molecule_per_second": {"r²SCAN+rVV10": [-31.8, -23.1, -17.3], "rev-vdW-DF2": [-28.5, -20.5, -15.1], "optB88-vdW": [-30.1, -21.4, -15.8], "HSE06-D3(BJ)": [-32.1, -23.4, -17.5], "ωB97M-V": [-33.4, -24.4, -18.4], "spread": [4.9, 3.9, 3.3]}}, "loss_by_H₂": {"equation": "C₅HF₆O₂* + H₂ → Hhfac + H*", "reaction_energy_with_the_by_product_in_the_gas_eV": {"r²SCAN+rVV10": 1.24, "rev-vdW-DF2": 1.06, "optB88-vdW": 1.41, "HSE06-D3(BJ)": 1.07, "ωB97M-V": 1.39, "spread": "0.35 eV (28%)"}, "vibrations": "calculated", "log10_rate_per_molecule_per_second": {"r²SCAN+rVV10": [-20.8, -16.3, -13.2], "rev-vdW-DF2": [-20.2, -15.8, -12.8], "optB88-vdW": [-20.9, -16.4, -13.3], "HSE06-D3(BJ)": [-21.7, -17.0, -13.8], "ωB97M-V": [-24.4, -19.2, -15.7], "spread": [4.2, 3.4, 2.9]}}}}, "precursor_on_a_full_layer": {"TiN(100)": {"cell": "1.78 nm², with 230 atoms in the slab and its layer, 2×2 k-points and a cutoff of 570 eV", "not_searched": ["The clean face's reaction Ru(tmm)(CO)₃ → C₇H₅O₃Ru* + H*, by C–H scission, with the H going to the face's N wasn't searched here.", "The clean face's reaction Ru(tmm)(CO)₃ → RuC₇H₆O₃*, with new covalent bonds wasn't searched here."], "whole_molecule": {"held_by": "no bond or hydrogen bond, going by distances", "shortest_distances_Å": {"its O to an inhibitor's H": 2.42}, "height_of_its_Ru_above_the_undisturbed_layer's_highest_heavy_atom_Å": 2.5, "bader_charge_of_the_bound_molecule_e": 0.02, "binding_energy_eV": {"r²SCAN+rVV10": -0.46, "rev-vdW-DF2": -0.35, "optB88-vdW": -0.56, "spread": "0.21 eV (46%)"}, "vibrations": "estimated", "desorption": {"log10_rate_constant_per_second": {"r²SCAN+rVV10": ["at once", "at once", "at once"], "rev-vdW-DF2": ["at once", "at once", "at once"], "optB88-vdW": [12.2, "at once", "at once"]}}}}, "Si₃N₄": {"not_searched": ["The clean face's reaction Ru(tmm)(CO)₃ → RuC₇H₆O₃(NH₂)*, with what it took from the face in brackets wasn't searched here."], "whole_molecule": {"held_by": "no bond or hydrogen bond, going by distances", "shortest_distances_Å": {"its H to an inhibitor's F": 2.48}, "height_of_its_Ru_above_the_undisturbed_layer's_highest_heavy_atom_Å": 1.4, "bader_charge_of_the_bound_molecule_e": 0.02, "binding_energy_eV": {"r²SCAN+rVV10": -0.56, "rev-vdW-DF2": -0.44, "optB88-vdW": -0.69, "HSE06-D3(BJ)": -0.45, "spread": "0.25 eV (45%)"}, "vibrations": "estimated", "desorption": {"log10_rate_constant_per_second": {"r²SCAN+rVV10": [12.2, "at once", "at once"], "rev-vdW-DF2": ["at once", "at once", "at once"], "optB88-vdW": [10.7, 12.0, 12.9], "HSE06-D3(BJ)": ["at once", "at once", "at once"]}}}, "fastest_reaction_by_r²SCAN+rVV10_at_250_C": {"equation": "[C₅HF₆O₂]* + Ru(tmm)(CO)₃ → [C₅HF₆O₂]Ru(tmm)(CO)₂* + CO, where the inhibitor's group is in square brackets", "doubts": ["Its by-product was started where a simple model of dispersion holds it well, so it may bind more strongly elsewhere on the surface."], "sort": "an attack at a lone pair of the inhibitor's O", "lengths_at_its_top_Å": {"Ru–C, parting": 3.02, "Ru–O, forming": 2.77}, "reaction_energy_with_the_by_product_in_the_gas_eV": {"r²SCAN+rVV10": 1.26, "rev-vdW-DF2": 1.39, "optB88-vdW": 1.1, "HSE06-D3(BJ)": 1.45, "spread": "0.35 eV (28%)"}, "desorption_barrier_of_the_by_product_eV": {"r²SCAN+rVV10": 0.18, "rev-vdW-DF2": 0.11, "optB88-vdW": 0.22, "HSE06-D3(BJ)": 0.1, "spread": "0.12 eV (67%)"}, "vibrations": "estimated", "log10_prefactor_per_second_at_250_C": 12.9}, "other_reactions": [{"equation": "Ru(tmm)(CO)₃ → Ru(tmm)(CO)₂* + CO", "doubts": ["Some of these results are doubtful; see the notes after them."], "r²SCAN+rVV10": {"reaction_energy_with_the_by_product_in_the_gas_eV": 1.3}, "notes_on_the_results": {"doubts": ["Its saddle wasn't followed down to the reactants and the products."]}}]}}, "precursor_on_a_layer_with_one_molecule_missing": {"TiN(100)": {"cell": "1.78 nm², with 216 atoms in the slab and its layer, 2×2 k-points and a cutoff of 570 eV", "not_searched": ["The clean face's reaction Ru(tmm)(CO)₃ → C₇H₅O₃Ru* + H*, by C–H scission, with the H going to the face's N wasn't searched here.", "The clean face's reaction Ru(tmm)(CO)₃ → RuC₇H₆O₃*, with new covalent bonds wasn't searched here."], "whole_molecule": {"held_by": "no bond or hydrogen bond, going by distances", "shortest_distances_Å": {"its O to the face's Ti": 2.62}, "height_of_its_Ru_above_the_undisturbed_layer's_highest_heavy_atom_Å": 0.2, "bader_charge_of_the_bound_molecule_e": 0.03, "binding_energy_eV": {"r²SCAN+rVV10": -0.82, "rev-vdW-DF2": -0.42, "optB88-vdW": -0.8, "spread": "0.40 eV (49%)"}, "vibrations": "estimated", "desorption": {"log10_prefactor_per_second_at_250_C": 17.6, "log10_rate_constant_per_second": {"r²SCAN+rVV10": [9.1, 10.7, 11.8], "rev-vdW-DF2": ["at once", "at once", "at once"], "optB88-vdW": [9.3, 10.9, 12.0]}}}, "fastest_reaction_by_r²SCAN+rVV10_at_250_C": {"equation": "Ru(tmm)(CO)₃ → Ru(tmm)(CO)₂* + CO*", "doubts": ["Some of these results are doubtful; see the notes after them."], "sort": "scission of its Ru–CO bond", "lengths_at_its_top_Å": {"Ru–C, parting": 2.44}, "reaction_energy_eV": {"r²SCAN+rVV10": 0.29, "rev-vdW-DF2": 0.87, "optB88-vdW": 0.35, "spread": "0.58 eV (200%)"}, "vibrations": "estimated", "log10_prefactor_per_second_at_250_C": 11.6, "notes_on_the_results": {"doubts": ["By r²SCAN+rVV10 at 250 °C its product mostly falls back, so its rate rests on the assumed further step, and would be higher if that is quicker, as when its parts move apart on the metal or one of them desorbs.", "The search moved inhibitors by up to 3.5 Å across the face, and the energies include that. No barrier to those moves was calculated, so the layer may block more than this shows."]}}}, "Si₃N₄": {"not_searched": ["The clean face's reaction Ru(tmm)(CO)₃ → RuC₇H₆O₃(NH₂)*, with what it took from the face in brackets wasn't searched here."], "whole_molecule": {"held_by": "no bond or hydrogen bond, going by distances", "shortest_distances_Å": {"its C to the face's H": 2.46}, "height_of_its_Ru_above_the_undisturbed_layer's_highest_heavy_atom_Å": -0.1, "bader_charge_of_the_bound_molecule_e": 0.0, "binding_energy_eV": {"r²SCAN+rVV10": -0.78, "rev-vdW-DF2": -0.66, "optB88-vdW": -0.94, "HSE06-D3(BJ)": -0.82, "ωB97M-V": -0.83, "spread": "0.28 eV (36%)"}, "vibrations": "estimated", "desorption": {"log10_prefactor_per_second_at_250_C": 17.6, "log10_rate_constant_per_second": {"r²SCAN+rVV10": [9.6, 11.2, 12.2], "rev-vdW-DF2": [11.0, 12.3, "at once"], "optB88-vdW": [7.7, 9.6, 10.8], "HSE06-D3(BJ)": [9.1, 10.8, 11.8], "ωB97M-V": [9.0, 10.6, 11.7], "spread": [3.3, 2.7, null]}}}, "fastest_reaction_by_r²SCAN+rVV10_at_250_C": {"equation": "N–H* + Ru(tmm)(CO)₃ → N–Ru(CO)₃(tmm·H)*", "doubts": ["Some of these results are doubtful; see the notes after them."], "sort": "addition of the face's N–H to its tmm ligand and its Ru", "lengths_at_its_top_Å": {"N–H, parting": 1.02, "H–C, forming": 2.32, "Ru–N, forming": 2.87}, "reaction_energy_eV": {"r²SCAN+rVV10": -0.4, "rev-vdW-DF2": -0.27, "optB88-vdW": -0.6, "HSE06-D3(BJ)": -0.45, "ωB97M-V": -0.45, "spread": "0.33 eV (82%)"}, "vibrations": "calculated and estimated", "log10_prefactor_per_second_at_250_C": 13.0, "notes_on_the_results": {"doubts": ["By r²SCAN+rVV10 at 250 °C its product mostly falls back, so its rate rests on the assumed further step, and would be higher if that is quicker."]}}, "other_reactions": [{"equation": "Ru(tmm)(CO)₃ → Ru(tmm)(CO)₂* + CO", "doubts": ["Some of these results are doubtful; see the notes after them."], "r²SCAN+rVV10": {"reaction_energy_with_the_by_product_in_the_gas_eV": 0.73}, "notes_on_the_results": {"doubts": ["Its saddle wasn't followed down to the reactants and the products."]}}, {"equation": "[C₅HF₆O₂]* + Ru(tmm)(CO)₃ → [C₅HF₆O₂]Ru(tmm)(CO)₂* + CO, where the inhibitor's group is in square brackets", "r²SCAN+rVV10": {"reaction_energy_with_the_by_product_in_the_gas_eV": 0.89}}]}}, "comparison": {"about": "These are calculated steps on ideal slabs, and no forecast of whether or where a film grows, even where the methods agree. A rule that we built on such steps called 22 of 50 published cases of selective deposition rightly (44%), where always saying “no selectivity” gets 25. What follows comes from the same states as the rates above. The precursor's uptake is how often an empty site gains it for at least a second. Where the bound molecule stays that long, every collision is assumed to count, less any that a calculated saddle before that state turns back. Otherwise it's the collisions times the chance of its likeliest reaction that leaves its central atom there. It has a range where a product can fall back or carry that atom off, or where the whole molecule, if it ignored its neighbours, would fill most sites but leaves within a second, as the further step that uses that state up takes a second or no time. Where r²SCAN+rVV10 has a by-product leave within that second, its calculated exit is the further step, and gives no range. By our own criterion the inhibitor stays where a lone molecule takes the layer's form within 100 s at 100 Pa, and then can't return to the gas within a second. A form that loses an H to a metal, or an acidic one to a bare metallic nitride's N or a metal's adsorbed O (whose hop to the metal is assumed), stays instead unless it's over 0.2 eV uphill in free energy, with that H adsorbed or gone as H₂ at 0.1 Pa, and always where we lack the H's energy. The layer is then taken to be complete, unless heat removes one of its molecules, or takes one over the top of a scission on a metal (other than a β hydrogen's), within a second, which may only thin it, and the precursor then has no rate. Nor has it where a form that wouldn't last crosses such a top, or loses one of two fragments other than H, sooner than it returns to the gas. Otherwise, where no form stays the surface is taken to be clean, though a few molecules may still break there, and where only another form does, whose layer wasn't calculated, the precursor has no rate. A layer is full by our own cut-off on what a further molecule gains, and a missing molecule's site is as it was before the inhibitor came. Further bonds, cross-links and reactions of a molecule's leftover ligands are left out, and only a few sorts of loss were searched. A form that has given off a by-product is assumed not to return, though on a hydroxylated oxide it might, by taking a neighbouring OH's proton.", "the_inhibitor's_fate": {"TiN(100)": {"note": "These leave out its decomposition, which has no calculated rate.", "r²SCAN+rVV10": ["stays unless it decomposes", "stays unless it decomposes", "stays unless it decomposes"], "rev-vdW-DF2": ["stays unless it decomposes", "stays unless it decomposes", "stays unless it decomposes"], "optB88-vdW": ["stays unless it decomposes", "stays unless it decomposes", "stays unless it decomposes"]}, "Si₃N₄": {"r²SCAN+rVV10": ["stays", "stays", "stays"], "rev-vdW-DF2": ["stays", "stays", "stays"], "optB88-vdW": ["stays", "stays", "stays"], "HSE06-D3(BJ)": ["stays", "stays", "stays"], "ωB97M-V": ["stays", "stays", "stays"]}}, "log10_of_the_precursor's_uptake_on_TiN(100)_over_that_on_Si₃N₄": {"without the inhibitor": {"r²SCAN+rVV10": ["9.8 to 14.6", "7.6 to 13.8", "4.3 to 12.1"], "rev-vdW-DF2": ["6.8 to 14.6", "3.6 to 12.0", "0.9 to 9.7"], "optB88-vdW": ["6.6 to 12.8", "3.6 to 11.2", "0.9 to 9.0"], "spread": [3.2, 4.0, 3.4]}}, "at_250_C": {"the inhibitor": "By r²SCAN+rVV10, on TiN(100) the inhibitor stays unless it decomposes, and on Si₃N₄ it stays. On TiN(100) no rate is given for the layer's loss by heat.", "without the inhibitor": "By r²SCAN+rVV10, on TiN(100) the precursor is taken up by reacting (Ru(tmm)(CO)₃ → Ru(tmm)(CO)₂* + CO*), at about 10^3 s⁻¹, or at about 10^4 s⁻¹ if the product of another path (Ru(tmm)(CO)₃ → RuC₇H₆O₃*, with new covalent bonds), which can fall back, is used up at once. On Si₃N₄ the precursor is taken up by reacting (Ru(tmm)(CO)₃ → Ru(tmm)(CO)₂* + CO), at about 10^-10 s⁻¹, or at about 10^-5 s⁻¹ if the product of another path (N–H* + Ru(tmm)(CO)₃ → N–Ru(CO)₃(tmm·H)*), which can fall back, is used up at once. Its calculated uptake is at least tenfold faster on TiN(100) by all 3 methods."}}, "run_times": {"about": "Measured hours of all the calculations that this pair draws on, most of which other records share. A card is a GPU.", "programs": ["dft", "dft", "PET-MAD-S 1.6.0", "dft-python", "simple-dftd3 1.7"], "r²SCAN+rVV10": {"core_hours": 3248.79}, "rev-vdW-DF2": {"core_hours": 179.14}, "optB88-vdW": {"core_hours": 222.96}, "HSE06-D3(BJ)": {"core_hours": 2.84, "card_hours": 0.29}, "ωB97M-V": {"core_hours": 5.53, "card_hours": 0.44}, "searches, and other runs": {"core_hours": 793.09, "card_hours": 0.29}}}